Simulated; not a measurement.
{"material": "TaB₂ on SiGe(001)", "family": "metallic compounds on silicon and germanium", "design": {"semiconductor": "SiGe", "face": "(001)", "contact": "TaB2"}, "name": "TaB₂ on SiGe(001)", "semiconductor": "SiGe", "semiconductor_face": "(001)", "contact": "TaB2", "contact_structure": "AlB₂ type", "contact_space_group": "P6/mmm", "spin": "none, so any magnetic order is left out", "terminating_element": null, "segregated_element": null, "method": "Periodic cells of alternating semiconductor and contact, each with two interfaces and its own orientation of the contact, which takes the strain. The learned potential PET-MAD chose each cell's endings and arrangement. Our DFT code then relaxed all but the semiconductor's middle in r²SCAN (PAW, 480 eV). A barrier joins r²SCAN's Fermi level to the bulk's HSE06 band edges through the electrostatic potential in that middle, with spin–orbit coupling in the valence edge. It and the interface energy are means of the cell's two interfaces. The interface energy is against the bulk semiconductor and the strained contact, whose strain energy is the learned potential's, at the chemical potentials given, which are in the middle of any range that is left free, and against the pure element for any added atoms. That with no reservoir has each cell at the potentials that favour it least, of those that the two crystals allow. A relaxation has settled once its forces are under 0.12 eV/Å and the next step promises under 0.03 eV, or once they are under 0.35 eV/Å and two steps have gained under 0.03 eV.", "check_against_measurements": {"summary": "This method failed its comparison with measurements on such contacts. Against published barriers of 12 compound contacts on Si and Ge, half of them sputtered nitrides and most with one reading, it was 0.30 eV off (root mean square). The difference between two contacts was 0.36 eV off, which is worse than the 0.26 eV of predicting none, and had the right sign in only 7 of 18 pairs that differ by 0.2 eV or more. Three of the nitrides, including the worst miss, had an amorphous layer at the interface, which the calculation lacks, but it fails without them too. SiGe and interface energies are unchecked. So these values are this method's, and aren't known to be a real contact's.", "properties": {}}, "notes": ["with one cell, the barrier is that of the arrangement found, and another search could give a different one", "every interface is clean and at 0 K; the search lets the outer 3 to 4 Å of each crystal mix, which for a reactive metal can take up most or all of the contact, as that may be only 11 Å thick", "the search is short and can miss the lowest arrangement, and the barriers have no image lowering or band bending", "the k-mesh is shifted to leave out the zone's centre, so states at a band's very edge aren't sampled; a negative barrier means that the Fermi level lies in the band, and its size is rough", "VASP supplied the band edges' small steps from the k-mesh to the true extrema, and the spin–orbit shift", "SiGe is an ordered crystal, which stands for the alloy with equal parts"], "electron_barrier_eV": 0.66, "hole_barrier_eV": 0.37, "hse06_band_gap_eV": 1.03, "interface_energy_J_per_m2": 1.32, "interface_energy_with_no_reservoir_J_per_m2": 2.3, "values_are": "means over the cells", "cells_without_a_result": 0, "barrier_standard_error_eV": 0.14, "barrier_standard_error_is": "from the 0.14 eV by which such a contact's cells usually scatter", "chemical_potentials_against_the_elements_eV": {"Si": 0.01, "Ge": 0.01, "Ta": -1.03, "B": -0.51}, "cells": [{"contact_face": "(0001)", "contact_strains_percent": [3.6, -0.3], "area_angstrom2": 76.9, "formula": "B72Ge39Si41Ta45", "electron_barrier_eV": 0.66, "hole_barrier_eV": 0.37, "interface_energy_J_per_m2": 1.32, "rough_electron_barriers_at_the_semiconductors_upper_and_lower_faces_from_the_field_in_its_middle_eV": [0.57, 0.76], "depth_of_the_deepest_atom_whose_bonding_differs_from_the_bulks_angstrom": 4.2, "k_mesh": [6, 2, 1], "largest_force_eV_per_angstrom": 0.116, "relaxation_settled": true, "thickest_mixed_layer_angstrom": 0.0, "contact_atoms": 117, "contact_atoms_over_3.6_angstrom_from_the_semiconductors": 90, "structure_from_the_learned_potential": {"lattice_angstrom": [[3.921, 3.921, 0.0], [-11.762, 7.841, 0.0], [4.225, -1.821, 37.11]], "species": ["Ta", "Ta", "Ta", "Ta", "Ta", "Ta", "Ta", "Ta", "Ta", "B", "B", "B", "B", "B", "B", "B", "B", "B", "B", "B", "B", "B", "B", "B", "B", "B", "B", "Ta", "Ta", "Ta", "Ta", "Ta", "Ta", "Ta", "Ta", "Ta", "Si", "Ge", "Si", "Si", "Si", "Ge", "Ge", "Si", "Ge", "Si", "Ge", "Ge", "Ge", "Ge", "Ge", "Si", "Si", "Si", "Si", "Si", "Ge", "Ge", "Ge", "Ge", "Ge", "Si", "Si", "Si", "Si", "Si", "Ge", "Ge", "Ge", "Ge", "Ge", "Si", "Si", "Si", "Si", "Si", "Ge", "Ge", "Ge", "Ge", "Ge", "Si", "Si", "Si", "Si", "Si", "Ge", "Ge", "Ge", "Ge", "Ge", "Si", "Si", "Si", "Si", "Si", "Ge", "Ge", "Ge", "Ge", "Ge", "Si", "Si", "Si", "Si", "Si", "Ge", "Ge", "Ge", "Ge", "Ge", "Si", "Si", "Si", "Si", "Si", "Ta", "Ta", "Ta", "Ta", "Ta", "Ta", "Ta", "Ta", "Ta", "B", "B", "B", "B", "B", "B", "B", "B", "B", "B", "B", "B", "B", "B", "B", "B", "B", "B", "Ta", "Ta", "Ta", "Ta", "Ta", "Ta", "Ta", "Ta", "Ta", "B", "B", "B", "B", "B", "B", "B", "B", "B", "B", "B", "B", "B", "B", "B", "B", "B", "B", "Ta", "Ta", "Ta", "Ta", "Ta", "Ta", "Ta", "Ta", "Ta", "B", "B", "B", "B", "B", "B", "B", "B", "B", "B", "B", "B", "B", "B", "B", "B", "B", "B"], "cartesian_positions_angstrom": [[-2.907, 2.476, -15.08], [-2.033, 5.526, -15.081], [-5.091, 4.656, -15.063], [-4.215, 7.703, -15.05], [0.15, 3.341, -15.066], [-7.27, 6.832, -15.024], [-9.437, 8.996, -15.014], [-0.72, 0.288, -15.039], [-6.39, 9.881, -15.011], [-3.786, 5.946, -13.456], [-1.607, 3.782, -13.476], [-4.648, 2.912, -13.463], [1.437, 4.66, -13.458], [-5.96, 8.12, -13.405], [-6.825, 5.085, -13.413], [-3.34, 4.226, -13.448], [-2.454, 7.273, -13.43], [-1.165, 2.051, -13.442], [-8.554, 5.521, -13.381], [-0.286, 5.106, -13.446], [0.579, 1.595, -13.418], [-5.522, 6.388, -13.391], [-8.142, 10.304, -13.387], [1.886, 2.906, -13.401], [-7.705, 8.566, -13.347], [-10.74, 7.703, -13.346], [-9.004, 7.27, -13.341], [-4.18, 7.658, -11.898], [-2.04, 5.517, -11.936], [-0.775, 0.323, -11.892], [0.12, 3.362, -11.925], [-6.376, 9.829, -11.83], [-5.062, 4.621, -11.862], [-2.905, 2.514, -11.909], [-7.244, 6.809, -11.774], [-9.46, 9.074, -11.771], [-6.825, 4.869, -9.875], [-7.832, 10.607, -9.843], [-5.742, 8.01, -9.82], [-1.455, 4.022, -9.857], [1.083, 4.772, -9.906], [0.08, 1.667, -9.815], [-3.728, 5.963, -9.716], [-8.85, 6.378, -9.671], [-0.753, 6.575, -9.716], [-9.641, 9.665, -8.74], [1.859, 4.165, -7.628], [-9.637, 7.619, -7.609], [-5.95, 4.665, -7.592], [-1.939, 3.237, -7.59], [-5.861, 7.258, -7.505], [0.02, -0.008, -6.318], [-3.913, 7.853, -6.242], [-7.773, 7.815, -6.187], [-0.069, 3.912, -6.233], [-3.917, 3.951, -6.354], [0.0, 1.96, -4.852], [-7.841, 5.881, -4.852], [-7.841, 9.802, -4.852], [0.0, 5.881, -4.852], [-3.921, 5.881, -4.852], [-5.881, 9.802, -3.465], [-1.96, 5.881, -3.465], [-5.881, 5.881, -3.465], [1.96, 1.96, -3.465], [-1.96, 1.96, -3.465], [-9.802, 7.841, -2.079], [-5.881, 3.921, -2.079], [-5.881, 7.841, -2.079], [1.96, 3.921, -2.079], [-1.96, 3.921, -2.079], [-3.921, 7.841, -0.693], [0.0, 3.921, -0.693], [-3.921, 3.921, -0.693], [-7.841, 7.841, -0.693], [0.0, 0.0, -0.693], [-7.841, 5.881, 0.693], [0.0, 5.881, 0.693], [-3.921, 5.881, 0.693], [-7.841, 9.802, 0.693], [0.0, 1.96, 0.693], [-1.96, 5.881, 2.079], [1.96, 1.96, 2.079], [-1.96, 1.96, 2.079], [-5.881, 5.881, 2.079], [-5.881, 9.802, 2.079], [-5.881, 3.921, 3.465], [1.96, 3.921, 3.465], [-1.96, 3.921, 3.465], [-5.881, 7.841, 3.465], [-9.802, 7.841, 3.465], [0.0, 3.921, 4.852], [-7.841, 7.841, 4.852], [0.0, 0.0, 4.852], [-3.921, 3.921, 4.852], [-3.921, 7.841, 4.852], [-0.0, 5.88, 6.305], [-7.858, 9.796, 6.251], [-0.027, 1.963, 6.21], [-3.897, 5.876, 6.209], [-7.819, 5.884, 6.253], [1.895, 1.948, 7.604], [-5.814, 5.886, 7.613], [-5.879, 9.796, 7.629], [-2.016, 5.891, 7.679], [-1.908, 1.944, 7.685], [-9.833, 7.863, 8.998], [-5.846, 7.813, 9.007], [2.0, 3.851, 9.046], [-5.917, 3.975, 9.048], [-1.957, 3.921, 9.066], [-7.845, 7.837, 10.324], [-7.79, 11.027, 10.357], [-3.966, 8.567, 10.36], [-3.97, 3.526, 10.378], [0.05, 4.301, 10.38], [-6.054, 4.114, 12.264], [2.158, 3.727, 12.265], [-10.447, 8.461, 12.304], [-5.211, 7.215, 12.303], [-7.42, 9.378, 12.341], [-8.243, 6.299, 12.343], [-3.037, 4.986, 12.367], [-0.86, 2.849, 12.369], [0.01, 5.877, 12.385], [-3.468, 6.76, 13.835], [-9.151, 9.803, 13.83], [-0.43, 1.076, 13.837], [0.886, 2.393, 13.838], [-6.509, 5.874, 13.831], [-4.784, 5.443, 13.837], [-7.837, 11.123, 13.851], [-3.902, 8.475, 13.852], [-10.012, 6.751, 13.85], [-5.648, 8.925, 13.851], [-6.959, 7.615, 13.86], [-1.738, 6.318, 13.87], [-8.701, 8.061, 13.861], [-2.162, 1.519, 13.872], [-4.345, 3.716, 13.884], [0.447, 4.121, 13.885], [-1.289, 4.575, 13.889], [-2.61, 3.262, 13.888], [-10.445, 8.494, 15.477], [-5.211, 7.181, 15.479], [-7.398, 9.367, 15.484], [-8.257, 6.306, 15.485], [-3.044, 5.017, 15.494], [-0.854, 2.82, 15.493], [-6.088, 4.139, 15.489], [2.192, 3.695, 15.488], [0.01, 5.879, 15.504], [-8.696, 8.057, 17.125], [-5.647, 8.928, 17.127], [0.887, 2.395, 17.13], [-7.823, 11.108, 17.128], [-1.296, 4.575, 17.136], [-2.164, 1.526, 17.135], [-3.471, 6.755, 17.135], [-4.343, 3.707, 17.137], [-6.518, 5.883, 17.132], [-10.007, 6.746, 17.126], [-6.958, 7.618, 17.127], [-0.426, 1.083, 17.131], [-9.138, 9.794, 17.129], [-2.605, 3.266, 17.136], [0.443, 4.134, 17.134], [-4.785, 5.442, 17.135], [-1.736, 6.314, 17.138], [-3.912, 8.488, 17.132], [-10.44, 8.49, 18.77], [-7.388, 9.359, 18.77], [-0.862, 2.832, 18.777], [2.191, 3.7, 18.767], [-3.042, 5.013, 18.787], [0.007, 5.883, 18.777], [-5.213, 7.183, 18.781], [-6.088, 4.138, 18.78], [-8.259, 6.309, 18.774], [-8.692, 8.055, 20.409], [-5.641, 8.925, 20.422], [0.886, 2.4, 20.403], [-7.823, 11.107, 20.401], [-1.298, 4.582, 20.422], [-2.167, 1.53, 20.407], [-3.47, 6.756, 20.438], [-4.347, 3.708, 20.428], [-6.516, 5.879, 20.431], [-10.004, 6.744, 20.411], [-6.955, 7.614, 20.423], [-0.428, 1.087, 20.402], [-9.135, 9.796, 20.402], [-2.611, 3.268, 20.421], [0.441, 4.139, 20.409], [-4.785, 5.442, 20.437], [-1.737, 6.318, 20.431], [-3.909, 8.486, 20.434]]}, "structure_relaxed_in_r2scan": {"lattice_angstrom": [[3.921, 3.921, 0.0], [-11.762, 7.841, 0.0], [4.206, -1.807, 37.053]], "species": ["Ta", "Ta", "Ta", "Ta", "Ta", "Ta", "Ta", "Ta", "Ta", "B", "B", "B", "B", "B", "B", "B", "B", "B", "B", "B", "B", "B", "B", "B", "B", "B", "B", "Ta", "Ta", "Ta", "Ta", "Ta", "Ta", "Ta", "Ta", "Ta", "Si", "Ge", "Si", "Si", "Si", "Ge", "Ge", "Si", "Ge", "Si", "Ge", "Ge", "Ge", "Ge", "Ge", "Si", "Si", "Si", "Si", "Si", "Ge", "Ge", "Ge", "Ge", "Ge", "Si", "Si", "Si", "Si", "Si", "Ge", "Ge", "Ge", "Ge", "Ge", "Si", "Si", "Si", "Si", "Si", "Ge", "Ge", "Ge", "Ge", "Ge", "Si", "Si", "Si", "Si", "Si", "Ge", "Ge", "Ge", "Ge", "Ge", "Si", "Si", "Si", "Si", "Si", "Ge", "Ge", "Ge", "Ge", "Ge", "Si", "Si", "Si", "Si", "Si", "Ge", "Ge", "Ge", "Ge", "Ge", "Si", "Si", "Si", "Si", "Si", "Ta", "Ta", "Ta", "Ta", "Ta", "Ta", "Ta", "Ta", "Ta", "B", "B", "B", "B", "B", "B", "B", "B", "B", "B", "B", "B", "B", "B", "B", "B", "B", "B", "Ta", "Ta", "Ta", "Ta", "Ta", "Ta", "Ta", "Ta", "Ta", "B", "B", "B", "B", "B", "B", "B", "B", "B", "B", "B", "B", "B", "B", "B", "B", "B", "B", "Ta", "Ta", "Ta", "Ta", "Ta", "Ta", "Ta", "Ta", "Ta", "B", "B", "B", "B", "B", "B", "B", "B", "B", "B", "B", "B", "B", "B", "B", "B", "B", "B"], "cartesian_positions_angstrom": [[-2.881, 2.461, -15.086], [-2.019, 5.512, -15.081], [-5.07, 4.642, -15.065], [-4.195, 7.686, -15.05], [0.162, 3.322, -15.073], [-7.241, 6.819, -15.024], [-9.428, 8.98, -15.022], [-0.707, 0.279, -15.05], [-6.37, 9.858, -15.018], [-3.77, 5.932, -13.423], [-1.593, 3.765, -13.463], [-4.632, 2.89, -13.443], [1.454, 4.633, -13.453], [-5.941, 8.102, -13.373], [-6.805, 5.071, -13.389], [-3.32, 4.212, -13.44], [-2.434, 7.262, -13.415], [-1.147, 2.034, -13.427], [-8.53, 5.507, -13.372], [-0.269, 5.089, -13.451], [0.591, 1.576, -13.407], [-5.501, 6.374, -13.368], [-8.12, 10.281, -13.379], [1.9, 2.886, -13.407], [-7.684, 8.545, -13.331], [-10.718, 7.685, -13.353], [-8.981, 7.251, -13.326], [-4.154, 7.655, -11.871], [-2.013, 5.485, -11.929], [-0.757, 0.29, -11.91], [0.132, 3.361, -11.919], [-6.344, 9.819, -11.821], [-5.045, 4.603, -11.845], [-2.894, 2.466, -11.916], [-7.233, 6.78, -11.742], [-9.457, 9.062, -11.797], [-6.723, 4.854, -9.85], [-7.812, 10.513, -9.841], [-5.767, 7.974, -9.808], [-1.436, 3.981, -9.842], [1.124, 4.749, -9.911], [0.183, 1.601, -9.898], [-3.712, 5.868, -9.717], [-8.814, 6.274, -9.629], [-0.708, 6.57, -9.693], [-9.653, 9.721, -8.652], [1.878, 4.302, -7.609], [-9.672, 7.602, -7.637], [-6.009, 4.7, -7.542], [-1.966, 3.268, -7.573], [-5.876, 7.265, -7.484], [0.035, -0.003, -6.302], [-3.937, 7.861, -6.225], [-7.811, 7.816, -6.193], [-0.061, 3.92, -6.235], [-3.953, 3.965, -6.362], [0.0, 1.96, -4.852], [-7.841, 5.881, -4.852], [-7.841, 9.802, -4.852], [0.0, 5.881, -4.852], [-3.921, 5.881, -4.852], [-5.881, 9.802, -3.465], [-1.96, 5.881, -3.465], [-5.881, 5.881, -3.465], [1.96, 1.96, -3.465], [-1.96, 1.96, -3.465], [-9.802, 7.841, -2.079], [-5.881, 3.921, -2.079], [-5.881, 7.841, -2.079], [1.96, 3.921, -2.079], [-1.96, 3.921, -2.079], [-3.921, 7.841, -0.693], [0.0, 3.921, -0.693], [-3.921, 3.921, -0.693], [-7.841, 7.841, -0.693], [0.0, 0.0, -0.693], [-7.841, 5.881, 0.693], [0.0, 5.881, 0.693], [-3.921, 5.881, 0.693], [-7.841, 9.802, 0.693], [0.0, 1.96, 0.693], [-1.96, 5.881, 2.079], [1.96, 1.96, 2.079], [-1.96, 1.96, 2.079], [-5.881, 5.881, 2.079], [-5.881, 9.802, 2.079], [-5.881, 3.921, 3.465], [1.96, 3.921, 3.465], [-1.96, 3.921, 3.465], [-5.881, 7.841, 3.465], [-9.802, 7.841, 3.465], [0.0, 3.921, 4.852], [-7.841, 7.841, 4.852], [0.0, 0.0, 4.852], [-3.921, 3.921, 4.852], [-3.921, 7.841, 4.852], [0.002, 5.881, 6.314], [-7.86, 9.797, 6.256], [-0.026, 1.971, 6.212], [-3.893, 5.87, 6.209], [-7.818, 5.885, 6.254], [1.894, 1.971, 7.607], [-5.81, 5.871, 7.605], [-5.877, 9.801, 7.629], [-2.013, 5.89, 7.686], [-1.906, 1.95, 7.691], [-9.848, 7.875, 8.994], [-5.822, 7.806, 8.996], [2.04, 3.872, 9.07], [-5.949, 3.968, 9.062], [-1.958, 3.923, 9.104], [-7.835, 7.843, 10.276], [-7.773, 11.021, 10.378], [-3.971, 8.576, 10.377], [-4.006, 3.521, 10.386], [0.09, 4.316, 10.387], [-6.051, 4.126, 12.272], [2.149, 3.716, 12.27], [-10.451, 8.464, 12.298], [-5.216, 7.213, 12.296], [-7.439, 9.366, 12.338], [-8.221, 6.312, 12.337], [-3.033, 4.996, 12.351], [-0.866, 2.84, 12.352], [0.009, 5.88, 12.404], [-3.464, 6.764, 13.816], [-9.148, 9.806, 13.821], [-0.436, 1.072, 13.817], [0.881, 2.387, 13.813], [-6.513, 5.872, 13.823], [-4.782, 5.451, 13.813], [-7.834, 11.118, 13.839], [-3.909, 8.478, 13.84], [-10.012, 6.751, 13.821], [-5.648, 8.927, 13.82], [-6.96, 7.611, 13.848], [-1.735, 6.331, 13.854], [-8.7, 8.066, 13.847], [-2.167, 1.508, 13.853], [-4.336, 3.726, 13.869], [0.436, 4.112, 13.871], [-1.295, 4.573, 13.865], [-2.606, 3.266, 13.864], [-10.446, 8.496, 15.48], [-5.218, 7.184, 15.487], [-7.393, 9.361, 15.49], [-8.266, 6.313, 15.494], [-3.044, 5.014, 15.488], [-0.858, 2.823, 15.485], [-6.085, 4.145, 15.491], [2.183, 3.692, 15.489], [0.011, 5.88, 15.511], [-8.699, 8.057, 17.115], [-5.648, 8.931, 17.114], [0.884, 2.396, 17.117], [-7.826, 11.109, 17.111], [-1.298, 4.575, 17.123], [-2.162, 1.53, 17.12], [-3.469, 6.754, 17.121], [-4.342, 3.707, 17.127], [-6.518, 5.885, 17.119], [-10.009, 6.744, 17.112], [-6.959, 7.616, 17.118], [-0.428, 1.083, 17.11], [-9.14, 9.792, 17.11], [-2.606, 3.267, 17.124], [0.442, 4.134, 17.12], [-4.784, 5.441, 17.124], [-1.738, 6.311, 17.123], [-3.911, 8.487, 17.117], [-10.443, 8.489, 18.749], [-7.388, 9.362, 18.748], [-0.861, 2.834, 18.761], [2.188, 3.704, 18.746], [-3.041, 5.007, 18.773], [0.01, 5.883, 18.764], [-5.216, 7.184, 18.759], [-6.085, 4.14, 18.763], [-8.264, 6.305, 18.753], [-8.694, 8.055, 20.368], [-5.644, 8.923, 20.384], [0.885, 2.401, 20.368], [-7.826, 11.108, 20.367], [-1.296, 4.581, 20.391], [-2.168, 1.532, 20.378], [-3.467, 6.757, 20.404], [-4.345, 3.707, 20.396], [-6.516, 5.877, 20.395], [-10.006, 6.74, 20.378], [-6.957, 7.609, 20.386], [-0.429, 1.085, 20.375], [-9.14, 9.793, 20.367], [-2.612, 3.267, 20.394], [0.439, 4.138, 20.381], [-4.785, 5.438, 20.41], [-1.738, 6.316, 20.397], [-3.91, 8.483, 20.402]]}}], "notes_on_the_results": {"notes": ["the search could add or remove atoms at the chemical potentials given, as if from a reservoir, and the interface energy includes what that gained; had the two crystals been their only source, with pure elements left over, the same cells would give 2.30 J/m², or less if those elements reacted in turn"]}, "run_times": ["structure search with the learned potential PET-MAD, 8 runs (192 to 265 atoms): 734 to 1,541 s each on 16 vCPUs (AMD EPYC, Intel Xeon).", "r²SCAN relaxation in our DFT code (197 atoms): 287 s on 16 vCPUs (AMD EPYC).", "r²SCAN single point in our DFT code (197 atoms): 653 s on 16 vCPUs (AMD EPYC)."]}